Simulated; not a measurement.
{"formula": "SrMoF6", "space_group": "C2/m", "property": "band gap and magnetic moments under pressure", "method": {"name": "r²SCAN+U (U = 2.7 eV on Mo), from cells of slightly less and more volume with the shape and atoms relaxed, at 0 K", "program": "dft", "known_error": "In our tests of r²SCAN on nine mostly stiff crystals without moments, the gap's dE/d ln V was on average 1.0 eV from the measured one and its dE/dP 7 meV per GPa, though a soft crystal's error per GPa can be many times that, and those tests say nothing of a magnet's slopes."}, "notes": ["The remaining notes are on the crystal's structure and ground state.", "The gap in r²SCAN+U may be too narrow, but a U on Mo or W can also open a gap in a crystal that is really a metal.", "r²SCAN+U can choose the wrong magnetic order, or give one to a crystal that really has none.", "With a U, an order of the d orbitals can distort a crystal far more than it really does."], "caution": "Some of these results are doubtful; see the notes after them.", "structure": {"cell": {"a": 10.501, "b": 6.179, "c": 6.1, "beta": 124.78}, "sites": [["Sr", "2a", 0, 0, 0], ["Mo", "2d", 0, 0.5, 0.5], ["F", "4i", 0.2723, 0, 0.2089], ["F", "8j", 0.0324, 0.2775, 0.3111]], "relaxed_in": "r²SCAN+U (U = 2.7 eV on Mo)", "starting_structure": "a calculated one, made by putting other elements into a structure from the Materials Project or the Crystallography Open Database and relaxing it with the learned potential PET-OMat"}, "values": {"gap_slope_with_pressure_meV_per_GPa": null, "gap_slope_with_log_volume_eV": null, "least_direct_gap_slope_with_log_volume_eV": null, "log_moment_slope_with_log_volume": null, "hydrostatic_bulk_modulus_GPa": null}, "ground_state": {"method": "r²SCAN+U", "program": "dft", "energy_above_hull_meV_per_atom": 0, "band_gap_eV": 1.97, "magnetic_order": "antiferromagnetic", "kind_of_order_is_decided_in_this_method": false}, "notes_on_the_results": {"notes": ["Under pressure the cell's shape doesn't follow smoothly, so the numbers that follow may be far off, and don't count as results. With 2% less and more volume (steps of 0.02 in ln V), and the shape and atoms relaxed, in the same magnetic order, the pressure changes by +0.07 and −0.07 GPa, which is a bulk modulus of 3.5 GPa. Each 1% of volume changes a by 0.55%, b by 0.07% and c by 0.46%, and the angles too. The r²SCAN+U gap changes by +5 meV when squeezed and by −5 meV when stretched, so dE/d ln V is −0.26 eV and dE/dP is 73.5 meV per GPa. The least direct gap changes by +6 meV when squeezed and by −7 meV when stretched, so its dE/d ln V is −0.32 eV and its dE/dP is 90.5 meV per GPa. The integral of the spin density's size, which is 0.26 μB per atom, changes by +0.03% when squeezed and by −0.07% when stretched, so d ln m/d ln V is −0.02.", "Its elastic constants didn't settle whether the structure is mechanically stable, and these results are for it with its symmetry kept.", "The remaining notes are on the crystal's structure and ground state.", "The crystal's relaxation began in space group I4/m with 8 atoms in the primitive cell, and didn't keep that symmetry.", "The magnetic order is undecided, since the lowest states are too close to rank with confidence.", "The gap depends on the order: in r²SCAN+U and on the same k-points, another state, with a net moment of 2.0 μB per formula unit, has a gap that is 0.06 eV narrower."]}, "run_times": {"this_property": ["r²SCAN+U relaxation in a fixed cell, 11 runs (16 atoms, 108 k-points, spin-polarised): from 21 s (1 step) to 95 s (8 steps) on 16 vCPUs (AMD EPYC), summing to 13 min.", "r²SCAN+U single point with band energies, 3 runs (16 atoms, 108 k-points, spin-polarised): from 24 s to 29 s (both of those: bands at 67 k-points) on 16 vCPUs (AMD EPYC), summing to 78 s.", "Together these used 3.7 vCPU-hours."]}}